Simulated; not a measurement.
{"formula": "Sr2CuOsO6", "space_group": "I4/m", "property": "a calculation that gave no result", "of": {"calculation": "magnetocrystalline anisotropy", "settings": {"functional": "r2SCAN", "self-consistent": false}}, "method": {"name": "magnetocrystalline anisotropy, for the crystal as relaxed in r²SCAN+U (U = 3 eV on Cu)", "program": "dft"}, "notes": ["The remaining notes are on the crystal's structure and ground state.", "The magnetic orders were compared without spin–orbit coupling, which is strong on Os, and can change which is lowest.", "r²SCAN+U can choose the wrong magnetic order, or give one to a crystal that really has none."], "caution": "The crystal's structure or ground state is in some doubt; see the notes after the results.", "structure": {"cell": {"a": 5.358, "c": 8.568}, "sites": [["Sr", "4d", 0, 0.5, 0.25], ["Cu", "2a", 0, 0, 0], ["Os", "2b", 0, 0, 0.5], ["O", "4e", 0, 0, 0.2738], ["O", "8h", 0.1993, 0.3095, 0]], "relaxed_in": "r²SCAN+U (U = 3 eV on Cu)", "starting_structure": "a calculated one from the Materials Project"}, "ground_state": {"method": "r²SCAN+U", "program": "dft", "energy_above_hull_meV_per_atom": 12, "magnetic_order": "ferrimagnetic"}, "notes_on_the_results": {"notes": ["The anisotropy is not settled, since the spins' response to spin–orbit coupling could not be solved.", "The remaining notes are on the crystal's structure and ground state.", "The crystal comes out as a metal with its U, which suits insulators: a U favours moments, and an order of charges or orbitals that would open a gap can be missed."]}, "run_times": {"this_calculation": ["r²SCAN single point with force-theorem magnetic anisotropy, stopped by an error (10 atoms, 7×7×7 k-mesh, spin-polarised): 23 s on 16 vCPUs (AMD EPYC)."]}}